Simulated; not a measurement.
{"formula": "CaWO4", "space_group": "I4_1/a", "property": "the elastic constants, and the bulk, shear and Young's moduli, in HSE06", "method": {"name": "small strains in HSE06, starting from the crystal as relaxed in HSE06", "program": "dft", "run_in": "HSE06", "as_run": ["The DFT code strained the relaxed crystal in HSE06. Its stresses are corrected for a coarse k-mesh by runs of r²SCAN."], "in_general": "The crystal is relaxed in HSE06, with D3 dispersion if its ground state is in HSE06+D3 or has layers, chains or molecules, and strained slightly along each independent direction, in its magnetic order. Each cell's atoms are relaxed on a coarse k-mesh, and r²SCAN's change of stress on a fine one corrects for that, except in magnetic, correlated or nearly gapless insulators. The moduli are Hill's means at 0 K. The DFT code relaxes the crystal and each strained cell's atoms, and gives the stresses. Our own scripts combine them and fit the constants."}, "notes": ["The DFT code strained the relaxed crystal in HSE06. Its stresses are corrected for a coarse k-mesh by runs of r²SCAN."], "structure": {"origin_choice": 2, "cell": {"a": 5.261, "c": 11.41}, "sites": [["Ca", "4a", 0, 0.25, 0.125], ["W", "4b", 0, 0.25, 0.625], ["O", "16f", 0.1502, 0.0094, 0.7101]], "relaxed_in": "HSE06", "starting_structure": "a measured one from the Crystallography Open Database"}, "values": {"bulk_modulus_in_HSE06_in_GPa": 77, "shear_modulus_in_HSE06_in_GPa": 36, "Young's_modulus_in_HSE06_in_GPa": 93}, "notes_on_the_results": {"notes": ["Elastic constants in GPa (atoms relaxed under strains of about 1%, x along a and y in the plane of a and b): C₁₁ = 141, C₁₂ = 57.1, C₁₃ = 44.9, C₃₃ = 123, C₄₄ = 30.6, C₆₆ = 38.6, C₁₆ = −15.0.", "A polycrystal, by Hill's mean: bulk modulus 77.2 GPa, shear modulus 35.7 GPa, Young's modulus 92.8 GPa, Poisson's ratio 0.30.", "Held at the hybrid's lattice and not its own, and with its atoms relaxed, r²SCAN gives a bulk modulus of 79.3 GPa and a shear modulus of 37.3 GPa."]}, "run_times": {"this_calculation": ["r²SCAN relaxation in a fixed cell for the elastic constants, 5 runs (12 atoms, 128 k-points): from 15 s (4 steps) to 29 s (6 steps) on 16 vCPUs (Intel Xeon), summing to 1.8 min.", "HSE06 relaxation in a fixed cell for the elastic constants, 4 runs (12 atoms, 3×3×3 k-mesh): from 65 s (2 steps) to 5.4 min (5 steps) on 16 vCPUs (Intel Xeon), summing to 12 min.", "r²SCAN single point for the elastic constants, 8 runs (12 atoms): from 3 s (3×3×3 k-mesh) to 20 s (128 k-points) on 4 vCPUs (Intel Xeon), summing to 76 s.", "Together these used 3.9 vCPU-hours."]}}